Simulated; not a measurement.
{"formula": "YVO4", "space_group": "Cmcm", "property": "point defect", "of": {"defect": "Zr on Y's site"}, "method": {"name": "HSE06 supercell at one k-point, with the atoms held where r²SCAN left them after a search in PBEsol, and corrected for its size", "program": "VASP 6.6.1, with our DFT code for the band gap and the permittivities, and pydefect 0.10.1 for the correction"}, "notes": ["Charges from +1 to −1 were calculated, in a supercell of 72 atoms whose images lie 9.7 Å apart. There, at one mean-value k-point, away from Γ, VASP relaxed eleven defect structures with PBEsol, and then, with r²SCAN, the best at each charge that the defect held. A relaxation stops, often at its first step in the second functional, once it is predicted to gain under 4 meV more in the first or 8 meV in the second, and that gain is counted. One that runs out of steps may have up to 50 meV left. The size correction (after Kumagai and Oba) uses a static permittivity of 9.8 to 16.8 by axis.", "Only the nearest neighbours are listed, so longer bonds may be left out.", "In such a compound of V, HSE06's gap may be too wide as well as too narrow, and the levels' depths err with it.", "The remaining notes are on the crystal's structure and ground state.", "In our tests on thirteen oxides of pentavalent V, the gap in r²SCAN was from 13% narrower than the measured one to 30% wider, and more often wider."], "caution": "Some of these results are doubtful; see the notes after them.", "values": {"host_band_gap_eV": 4.88, "stable_charges": [1, 0], "further_charges_may_be_stable": true, "transition_levels": [{"charges": "+1/0", "above_valence_band_eV": 3.79, "below_conduction_band_eV": 1.09}]}, "structure": {"cell": {"a": 5.781, "b": 8.639, "c": 7.165}, "sites": [["Y", "4a", 0, 0, 0], ["V", "4c", 0, 0.3648, 0.25], ["O", "8f", 0, 0.2555, 0.0582], ["O", "8g", 0.2452, 0.9757, 0.25]], "relaxed_in": "r²SCAN", "starting_structure": "a calculated one from the Open Quantum Materials Database"}, "ground_state": {"method": "r²SCAN", "program": "our DFT code", "energy_above_hull_meV_per_atom": 97, "magnetic_order": "none"}, "notes_on_the_results": {"notes": ["VASP then ran HSE06 on three of the defect's structures and on the perfect cell, with the atoms held. Those are the states that were stable in r²SCAN or might become so, with any other spin that lay lowest in PBEsol but that neither of the two could hold, and the hybrid hasn't tested any other charge. The valence-band top is the perfect cell's highest level, moved by r²SCAN's step from its k-point to the true top, and the gap of 4.9 eV is HSE06's by our DFT code.", "As the Fermi level rises through the gap, the defect's charge goes from +1 to 0. (+1/0) lies 3.79 eV above the valence-band top and 1.09 eV below the conduction-band bottom. No negative state was found to be stable in the gap (but no starting structure put a second electron into the first one's distortion).", "Counting from the valence-band top, the study from r²SCAN's energies, in the same gap, has (+1/0) at 3.73 eV. That study's energy at a charge of 0 isn't plain r²SCAN's, whose self-interaction tends to spread a carrier. The trapped electron's energy is taken from its orbital, as calculated in the same structure without that carrier.", "At a charge of +1, it has 6 O at 2.09 to 2.14 Å, where Y had 6 O at 2.25 to 2.29 Å. At a charge of 0, with one unpaired electron and 91% of the atoms' spin on one V, it has 6 O at 1.94 to 2.18 Å, where Y had 6 O at 2.25 to 2.29 Å.", "At a charge of 0, HSE06 leaves a force of 1.0 eV/Å, net of any in the perfect cell, on an atom, so that state might gain up to some tenths of an eV by relaxing. With self-interaction taken out, the study in r²SCAN traps an electron 1.15 eV from the conduction-band bottom, at a charge of 0. Methods can differ by half an eV or more on such a carrier, even on one structure.", "Where Zr has a partly filled d or f shell, its levels are less sure, since its structures and spins come from semilocal functionals, and a hybrid too can misplace such a shell. At a charge of −1 the extra electrons spread widely from each of the search's usual starting structures that settled in PBEsol, whose conduction band lies too low. So four distorted starting structures were relaxed again at a k-point where that band lies 0.15 eV higher. None gave a settled structure with those electrons localised in the gap. A DX centre isn't ruled out.", "The remaining notes are on the crystal's structure and ground state.", "The crystal lies 97 meV per atom above another structure of this formula, a measured one (COD 9009764) in space group I4_1/amd."], "on_the_method": {"known_error": "Twenty donors' levels were 0.13 eV from measured ones on average, but the eight deeper than 0.1 eV were 0.3 off and the worst 1.2."}}, "run_times": {"this_property": ["Our DFT code, r²SCAN single point (12 atoms, 48 k-points): 8 s on 4 vCPUs (Intel Xeon).", "Our DFT code, HSE06 single point with band energies (12 atoms, 32 k-points, bands at 1 k-point): 20 s on 16 vCPUs (AMD EPYC).", "Our DFT code, r²SCAN single point with band energies (12 atoms, 120 k-points, bands at 4 k-points): 14 s on 4 vCPUs (Intel Xeon).", "Our DFT code, r²SCAN DFPT Γ-point phonons, permittivity and Born charges with their ground state (12 atoms, 48 k-points, further k-points of its own for the field's response): 18 s on 16 vCPUs (AMD EPYC).", "pydefect, finite-size charge corrections, 16 runs: 2 to 4 s each on 4 vCPUs, summing to 48 s.", "Its runs, timed or not, include those on the perfect crystal, and the semilocal search for the defect's structures."]}}